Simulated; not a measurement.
{"formula": "SmAlO3", "space_group": "Pnma", "property": "relaxed structure and ground state", "method": {"name": "LDA", "program": "our DFT code", "in_general": "The crystal is relaxed with density functional theory in our DFT code, a plane-wave PAW code, using LDA, the local density approximation, with spin. DFT starts from a learned potential's guess (PET-MAD or PET-OMat) where that lies near the starting structure, and from the starting structure too where the guess goes far. A few collinear magnetic orders are tried wherever a moment survives, and the relaxation keeps the starting symmetry unless such an order lowers it. All this is at 0 K, for perfectly ordered crystals, without zero-point energy, spin–orbit coupling, a Hubbard U or long-range dispersion forces.", "caveats": ["Holding 4f in the core can leave false steps in formation energy against La and Lu, which keep it in the valence. We haven't measured them in LDA. A frozen 4f shell overstates the lanthanides' contraction. In our r²SCAN tests against measured cells, insulators' volumes were typically 2% too large with Pr or Nd and 1 to 2% too small with Dy to Tm, against 0.5% too large with Y, La or Lu.", "Its PAW files were made for PBE, and in tests two programs' LDA formation energies typically differed by 0.01 eV per atom, and by 0.02 in oxides.", "Our PAW files hold the 4f electrons of Sm in the core, as those of a trivalent ion, so its 4f moments and levels are left out unless a method treats that shell by name."]}, "notes": ["Sm is calculated as trivalent, with its 4f electrons held in the core, so their moment and levels are left out. Its PAW file is pslibrary's, regenerated by Quantum ESPRESSO 7.5's atomic code with an added f projector that was set by agreement with VASP.", "Holding 4f in the core can leave false steps in formation energy against La and Lu, which keep it in the valence. We haven't measured them in LDA. A frozen 4f shell overstates the lanthanides' contraction. In our r²SCAN tests against measured cells, insulators' volumes were typically 2% too large with Pr or Nd and 1 to 2% too small with Dy to Tm, against 0.5% too large with Y, La or Lu."], "values": {"volume_Å3_per_atom": 10.09, "density_g_per_cm3": 7.42, "formation_energy_eV_per_atom": -3.692, "band_gap_eV": 4.62, "least_direct_gap_eV": 4.62, "magnetic_order_without_4f_moments": "none"}, "structure": {"cell": {"a": 5.23, "b": 7.382, "c": 5.227}, "sites": [["Sm", "4c", 0.0303, 0.25, 0.4924], ["Al", "4a", 0, 0, 0], ["O", "4c", 0.4897, 0.25, 0.5689], ["O", "8d", 0.2227, 0.537, 0.7235]], "relaxed_in": "LDA", "starting_structure": "a measured one from the Crystallography Open Database", "before_relaxation": {"space_group": "Pnma", "cell": {"a": 5.29, "b": 7.474, "c": 5.291}, "sites": [["Sm", "4c", 0.024, 0.25, 0.495], ["Al", "4a", 0, 0, 0], ["O", "4c", 0.4903, 0.25, 0.5644], ["O", "8d", 0.223, 0.5335, 0.7234]]}}, "measured": ["Measured at an unlisted temperature: a = 5.290 Å, b = 7.474 Å and c = 5.291 Å (Marezio et al., Journal of Solid State Chemistry 4, 11, 1972; COD 1524853). The relaxed volume is 3.5% smaller. In the measured cell, the relaxed fractional coordinates put every atom within 0.04 Å of its measured place."], "notes_on_the_results": {"notes": ["Relaxed SmAlO₃: space group Pnma, 20 atoms in the primitive cell, 10.09 Å³ per atom, 7.42 g/cm³", "Neighbours: Sm has 9 O at 2.30 to 2.86 Å [1 more O at 2.94 Å]. Al has 6 O at 1.88 Å [AlO₆ octahedron]. O1 has 2 Al at 1.88 Å (158° apart) and 3 Sm (1 at 2.30, 1 at 2.44 and 1 at 2.86 Å). O2 has 2 Al at 1.88 Å (159° apart) and 3 Sm (1 at 2.34, 1 at 2.47 and 1 at 2.64 Å). The shortest Sm–Al distance is 3.07 Å, Sm–Sm 3.64 Å and Al–Al 3.69 Å.", "Formation energy: −3.692 eV per atom, from rhombohedral Sm (space group R-3m), fcc Al (space group Fm-3m) and O₂ molecules.", "Magnetism: no moments survive from a start with parallel spins. Sm's 4f moment is left out, since its 4f electrons are held in the core.", "Band gap (LDA): 4.62 eV, direct, at Γ."]}, "run_times": {"this_calculation": ["The learned potential PET-OMat, first guess at the structure, which DFT may not use (20 atoms): 14 s on 4 vCPUs (AMD EPYC).", "Our DFT code, LDA single point, 2 runs (20 atoms): 7 s (200 k-points) and 8 s (54 k-points, spin-polarised) on 4 vCPUs (AMD EPYC).", "Our DFT code, LDA relaxation (20 atoms, 54 k-points, 7 steps): 17 s on 4 vCPUs (AMD EPYC).", "Our DFT code, LDA single point with band energies, 4 runs (20 atoms, 54 k-points): from 3 s (bands at 7 k-points) to 19 s (bands at 80 k-points) on 4 vCPUs, summing to 30 s.", "Together these used 5.1 vCPU-minutes."]}}